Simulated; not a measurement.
{"formula": "FeP4", "space_group": "P2_1/c", "property": "the band gap in LAK, TASK, mTASK or HLE17, semilocal stand-ins for a hybrid", "method": {"name": "a meta-GGA made for gaps, starting from the crystal as relaxed in r²SCAN", "program": "VASP 6.6.1", "settings": {"functional": "LAK"}, "run_in": "LAK", "in_general": "Each meta-GGA is self-consistent on the ground state's structure and magnetic order, without spin–orbit coupling. Against measured gaps, our mean signed errors for s–p semiconductors and for insulators over 4.5 eV were: TASK +0.1 and −0.5 eV, mTASK +0.4 and +0.5, LAK −0.2 and −2.4, HLE17 −0.3 and −1.7, and r²SCAN −0.6 and −2.5. All were low for oxides with empty d shells, and TASK averaged −0.7 in oxides and fluorides. VASP gives the levels, and our own scripts find the band edges. Any check in GPAW calls Libxc through a wrapper of our own for LAK and HLE17, and makes some of its PAW files afresh."}, "values": {"band_gap_in_LAK_in_eV": 1.57, "excess_of_the_least_direct_gap_over_the_band_gap_in_LAK_in_eV": 0.03}, "structure": {"cell": {"a": 4.615, "b": 13.641, "c": 6.997, "beta": 101.57}, "sites": [["Fe", "2a", 0, 0, 0], ["Fe", "4e", 0.1426, 0.1695, 0.3812], ["P", "4e", 0.0725, 0.7249, 0.8644], ["P", "4e", 0.1961, 0.5535, 0.2506], ["P", "4e", 0.2636, 0.6129, 0.6953], ["P", "4e", 0.3455, 0.1072, 0.1465], ["P", "4e", 0.3686, 0.056, 0.5706], ["P", "4e", 0.4927, 0.2195, 0.9686]], "relaxed_in": "r²SCAN", "starting_structure": "a calculated one from the Materials Project"}, "notes_on_the_results": {"notes": ["Band gap in LAK, by VASP, on the structure that r²SCAN gave: 1.57 eV, indirect, from a point near k = (0.2, 0, −0.38) to a point near k = (0.22, 0, −0.28). At their nearest, the two edges' k-points lie 0.10 Å⁻¹ apart. The least direct gap is 1.60 eV, at a point near k = (0.22, 0, −0.33). Here k is in the reciprocal axes of the conventional cell.", "Band gap in r²SCAN itself, by our DFT code in the ground state: 1.23 eV, indirect, from a point near k = (0.18, 0, −0.43) to a point near k = (0.22, 0, −0.28)."]}, "run_times": {"this_calculation": ["VASP, LAK ground state and band-edge search (30 atoms, 20 k-points): 71 min on 16 vCPUs (AMD EPYC)."]}}